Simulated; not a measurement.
{"formula": "Ni6Co3S8", "space_group": "Imm2", "property": "orbital make-up of the electronic states", "method": {"name": "r²SCAN, with Löwdin's projections of the states", "program": "our DFT code", "known_error": "In our tests on 61 crystals, our DFT code and VASP agreed within 0.05 eV on a centre and 1 point on a share nine times in ten, but another choice of orbitals often changes a share by 10 to 60% of itself, and typically moves a centre by 0.1 eV, or by 0.3 for an early metal's d and 0.7 for a metal's p."}, "notes": ["Our DFT code projects the states on free atoms' orbitals, made orthogonal by Löwdin's method, and our own script averages over energy, so counts and shares are approximate.", "A shell's centre is the mean energy of the middle 80% of its filled states, over all its element's atoms, and its marks are the means around their 10% and 90% points. Its count includes its share of the bonds, so a formally empty shell has one too.", "Energies are from the Fermi level, and states are counted down to −12 eV, or −17 for S 3p. A shell may have gaps between its marks, so its centre is a mean and needn't be a level. Weight in a distant band can pull a mark far out, and the centre too.", "Densities of states are of both spins, and are converged to about 5%, except beside narrow peaks and in dips. Those at the Fermi level are averaged over about 0.1 eV, so beside a steep edge they take in its tail.", "The rest of the states lies in shells that aren't named, such as most elements' outer s, or in no orbital, as between the atoms. Most metals' empty p shells aren't projected on, so their neighbours' counts and shares take in part of that weight.", "The remaining notes are on the crystal's structure and ground state.", "r²SCAN can give a metal moments that are too large, or that the real one lacks, and can choose the wrong order."], "caution": "The crystal's structure or ground state is in some doubt; see the notes after the results.", "structure": {"cell": {"a": 7.028, "b": 7.025, "c": 9.96}, "sites": [["Ni", "4c", 0.2541, 0, -0.0008], ["Ni", "4d", 0, 0.2534, 0.2523], ["Ni", "4d", 0, 0.2539, 1], ["Co", "2a", 0, 0, 0.6307], ["Co", "4c", 0.251, 0, 0.2516], ["S", "2a", 0, 0, 0.3847], ["S", "2a", 0, 0, 0.8681], ["S", "2b", 0, 0.5, 0.3754], ["S", "2b", 0, 0.5, 0.8724], ["S", "8e", 0.2394, 0.2426, 0.6279]], "relaxed_in": "r²SCAN", "starting_structure": "a calculated one from the Materials Project"}, "values": {"filled_shells": {"Ni 3d": {"electrons_per_atom": 8.7, "centre_eV": -2.52, "lower_mark_eV": -5.2, "upper_mark_eV": -1.0}, "Co 3d": {"electrons_per_atom": 7.7, "centre_eV": -2.38, "lower_mark_eV": -5.3, "upper_mark_eV": -0.9}, "S 3p": {"electrons_per_atom": 4.6, "centre_eV": -5.33, "lower_mark_eV": -7.1, "upper_mark_eV": -1.9}}, "states_at_the_fermi_level_per_eV_per_atom": 0.63, "mean_states_per_eV_per_atom_in_ranges_from_the_fermi_level": {"−1.5 to 0 eV": 0.81, "−0.3 to 0 eV": 0.54, "0 to 0.3 eV": 0.78, "0 to 1.5 eV": 0.66}, "shares_at_the_fermi_level_percent": {"Ni 3d": 43, "S 3p": 30, "Co 3d": 22, "the rest": 6}, "states_at_the_fermi_level_per_eV_per_atom_of_its_element": {"Ni 3d": 0.77, "Co 3d": 0.77, "S 3p": 0.4}}, "ground_state": {"method": "r²SCAN", "program": "our DFT code", "energy_above_hull_meV_per_atom": 22, "magnetic_order": "ferrimagnetic", "kind_of_order_is_decided_in_this_method": false}, "notes_on_the_results": {"notes": ["Within 1.5 eV of the Fermi level the density of states, per eV and atom and averaged over about 0.1 eV, is highest (1.63) at the lower end of that range. Within 1.5 eV of the Fermi level it is lowest (0.14) at the upper end of that range.", "The remaining notes are on the crystal's structure and ground state.", "The magnetic order is undecided, since most of the net moment is that of Co spins, alone or in chains or layers, on which the other spins' couplings largely cancel, and no order was obtained that differs only in that these alternate."]}, "run_times": {"this_property": ["Our DFT code, r²SCAN single point with density of states (17 atoms, 294 k-points, 2,028-point k-mesh for the density of states, spin-polarised): 10 min on 16 vCPUs (AMD EPYC)."]}}